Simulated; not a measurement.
{"formula": "Y2Ni12As7", "space_group": "P-6", "property": "surface energy and work function", "of": {"face": "(1 0 -1 0)", "terminations": ["NiAs, with Ni at 0.15 Å beneath it as cut", "Ni, with As at 0.09 Å beneath it as cut"]}, "method": {"name": "r²SCAN on a slab", "program": "dft", "known_error": "In our r²SCAN tests, work functions were 0.2 eV too low on average and up to 0.7 (37 faces of 16 crystals), and five elements' mean surface energies within 21% of measurement; compounds' are untested."}, "notes": ["The slab has no spin, so any moment that Ni would take up at the face is left out.", "The surface stress is rough: in our test on one face of a metal, it went from 0.8 to 1.9 N/m with the mesh and the thickness.", "The cut breaks 19.8 Ni–Ni (2.66 to 2.99 Å), 17.0 Ni–As (2.25 to 2.63 Å), 8.5 Y–Ni (3.05 to 3.21 Å) and 5.7 Y–As (2.96 Å) bonds per nm², for the two new faces together.", "The slab's two sides differ, so its energy and stress are their means, and any pair of numbers is in the order of the terminations.", "The slab is bare and stoichiometric. A learned potential (PET-OMat) chose its cut and starting positions, from which r²SCAN relaxed it, with its middle held. A reconstruction may have been missed, and no other thickness was tried."], "values": {"mean_surface_energy_J_per_m2": 1.06, "work_function_eV": [4.78, 3.97], "mean_tensile_surface_stress_averaged_over_directions_N_per_m": 0.6, "outer_atoms_move_out_from_slab_middle_A": [{"As": 0.07, "Ni": -0.41}, {"Ni": -0.3}]}, "structure": {"cell": {"a": 9.289, "c": 3.81}, "sites": [["Y", "1a", 0, 0, 0], ["Y", "1d", "1/3", "2/3", 0.5], ["Ni", "3j", 0.1028, 0.3915, 0], ["Ni", "3j", 0.3878, 0.2053, 0], ["Ni", "3k", 0.0432, 0.7593, 0.5], ["Ni", "3k", 0.5528, 0.124, 0.5], ["As", "1e", "2/3", "1/3", 0], ["As", "3j", 0.0713, 0.6233, 0], ["As", "3k", 0.2612, 0.0356, 0.5]], "relaxed_in": "r²SCAN", "starting_structure": "a calculated one from the Materials Project", "slab": {"atoms": 42, "thickness_A": 16.1, "surface_cell": {"a": 3.81, "b": 9.29, "gamma": 90.0}}}, "ground_state": {"method": "r²SCAN", "program": "dft", "energy_above_hull_meV_per_atom": 0, "magnetic_order": "none"}, "run_times": {"this_property": ["The learned potential PET-OMat, first guess at the structure, which DFT may not use (21 atoms): 8 s on 4 vCPUs (AMD EPYC).", "The learned potential PET-OMat, screening and relaxations of candidate slabs, 3 runs (at most 112 atoms): from 31 s (1 face) to 3.7 min (10 faces) on 16 vCPUs (AMD EPYC), summing to 5.0 min.", "r²SCAN relaxation in a fixed cell, 4 runs (cell with vacuum, 5 steps): from 57 s (63 atoms, 16 k-points) to 3.0 min (63 atoms, 30 k-points) on 16 vCPUs (AMD EPYC), summing to 8.2 min.", "r²SCAN single point, 7 runs: from 40 s (21 atoms, 648 k-points) to 3.6 min (63 atoms, 60 k-points, cell with vacuum) on 16 vCPUs (AMD EPYC), summing to 14 min.", "Together these used 7.3 vCPU-hours.", "These runs were for 4 cuts of its faces together."]}}